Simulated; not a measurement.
{"formula": "Ca3PtAl3", "space_group": "C2/m", "property": "orbital make-up of the electronic states", "method": {"name": "r²SCAN, with Löwdin's projections of the states", "program": "our DFT code", "known_error": "In our tests on 61 crystals, our DFT code and VASP agreed within 0.05 eV on a centre and 1 point on a share nine times in ten, but another choice of orbitals often changes a share by 10 to 60% of itself, and typically moves a centre by 0.1 eV, or by 0.3 for an early metal's d and 0.7 for a metal's p."}, "notes": ["Our DFT code projects the states on free atoms' orbitals, made orthogonal by Löwdin's method, and our own script averages over energy, so counts and shares are approximate.", "A shell's centre is the mean energy of the middle 80% of its filled states, over all its element's atoms, and its marks are the means around their 10% and 90% points. Its count includes its share of the bonds, so a formally empty shell has one too.", "Energies are from the Fermi level, and states are counted down to −12 eV, or −17 for Al 3p. A shell may have gaps between its marks, so its centre is a mean and needn't be a level. Weight in a distant band can pull a mark far out, and the centre too.", "Densities of states are of both spins, and are converged to about 5%, except beside narrow peaks and in dips. Those at the Fermi level are averaged over about 0.1 eV, so beside a steep edge they take in its tail.", "The rest of the states lies in shells that aren't named, such as most elements' outer s, or in no orbital, as between the atoms. Most metals' empty p shells aren't projected on, so their neighbours' counts and shares take in part of that weight.", "The empty d shell of Ca is projected on for the shares, and not for the counts.", "The d shell of Ca is wide enough to take in part of the neighbours' states, so its weight at the Fermi level can be too high.", "These states are calculated without spin–orbit coupling, which would split Pt 5d."], "values": {"filled_shells": {"Pt 5d": {"electrons_per_atom": 9.2, "centre_eV": -3.78, "lower_mark_eV": -4.9, "upper_mark_eV": -2.6}, "Al 3p": {"electrons_per_atom": 2.7, "centre_eV": -2.04, "lower_mark_eV": -5.2, "upper_mark_eV": -0.3}}, "states_at_the_fermi_level_per_eV_per_atom": 0.56, "mean_states_per_eV_per_atom_in_ranges_from_the_fermi_level": {"−1.5 to 0 eV": 0.54, "−0.3 to 0 eV": 0.52, "0 to 0.3 eV": 0.57, "0 to 1.5 eV": 0.58}, "shares_at_the_fermi_level_percent": {"Al 3p": 48, "Ca 3d": 33, "Pt 5d": 5, "the rest": 14}, "states_at_the_fermi_level_per_eV_per_atom_of_its_element": {"Ca 3d": 0.44, "Pt 5d": 0.18, "Al 3p": 0.63}}, "structure": {"cell": {"a": 11.484, "b": 4.139, "c": 15.406, "beta": 108.44}, "sites": [["Ca", "4i", 0.0094, 0, 0.3865], ["Ca", "4i", 0.1162, 0, 0.9213], ["Ca", "4i", 0.2489, 0, 0.2369], ["Pt", "4i", 0.2743, 0, 0.6187], ["Al", "4i", 0.3147, 0, 0.4637], ["Al", "4i", 0.4023, 0, 0.9223], ["Al", "4i", 0.46, 0, 0.7637]], "relaxed_in": "r²SCAN", "starting_structure": "a calculated one from the Alexandria database"}, "ground_state": {"method": "r²SCAN", "program": "our DFT code", "energy_above_hull_meV_per_atom": 65, "magnetic_order": "none"}, "notes_on_the_results": {"notes": ["Within 1.5 eV of the Fermi level the density of states, per eV and atom and averaged over about 0.1 eV, is highest (0.79) at +1.15 eV. Within 1.5 eV of the Fermi level it is lowest (0.41) at the lower end of that range."]}, "run_times": {"this_property": ["Our DFT code, r²SCAN single point with density of states, 2 runs (14 atoms, 9×9×9 k-mesh, 17×17×17 k-mesh for the density of states): 2.9 to 3.6 min each on 16 vCPUs (AMD EPYC).", "Of these, the runs added for the analysis of the shells (methods run: r²SCAN) used 46 vCPU-minutes.", "Of these, the runs added for the analysis of the Fermi level (methods run: r²SCAN) used 58 vCPU-minutes.", "A calculation may also rest on runs that weren't added for it."]}}